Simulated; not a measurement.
{"formula": "BaZnInGa2", "space_group": "Imm2", "property": "relaxed structure and formation energy", "method": {"name": "r²SCAN", "program": "dft", "known_error": "On alloys and other crystals with few anions or none in our tests, it missed measured formation enthalpies by 0.05 eV per atom and volumes by 1.5% on average. Its competing phases and elements may have used any of our builds. Put on one zero, their energies agreed within 0.13 meV per atom in nine of ten, but about one magnetic run in fifty ended in another state."}, "notes": ["A learned potential took the relaxation's first steps, and DFT finished it. No distortion of lower symmetry was looked for, except any that an order of spins or orbitals brings, so the crystal may be unstable against one.", "The hull is built from a list of measured and predicted phases of these elements, in the same method. Most of those were relaxed by a learned potential and then loosely by DFT, which in a few left the potential's cell as it was.", "The states at the Fermi level are averaged over about 0.1 eV.", "A label such as Ga1 counts that element's sites, in the structure's order.", "Our list of phases has no other structure of this formula, so none was compared."], "values": {"formation_energy_eV_per_atom": -0.447, "energy_above_hull_meV_per_atom": 30, "cohesive_energy_eV_per_atom": 2.76, "band_gap_eV": 0.0, "states_at_fermi_level_per_eV_per_atom": 0.38, "unenhanced_sommerfeld_coefficient_mJ_per_K2_per_mol_of_atoms": 0.9, "density_g_per_cm3": 6.37, "volume_Å3_per_atom": 23.81, "magnetic_order": "none", "dimensions_of_bonding": 3, "is_polar": true, "nearest_neighbours_Å": {"Zn–Ga": 2.58, "Zn–In": 2.74, "Ba–Ga": 3.48}, "neighbours": {"Ba": "8 Ga (4 at 3.48, 2 at 3.61 and 2 at 3.68 Å), 4 Zn at 3.49 Å and 4 In (2 at 3.63 and 2 at 3.67 Å)", "Zn": "3 Ga (1 at 2.58 and 2 at 2.74 Å), 2 In at 2.74 Å and 4 Ba at 3.49 Å", "In": "2 Zn at 2.74 Å, 6 Ga (2 at 2.79 and 4 at 3.24 Å) and 4 Ba (2 at 3.63 and 2 at 3.67 Å) [distorted cuboctahedron]", "Ga1": "1 Zn at 2.58 Å, 2 In at 2.79 Å, 2 Ga at 2.79 Å and 4 Ba at 3.48 Å", "Ga2": "2 Zn at 2.74 Å, 2 Ga at 2.79 Å, 4 In at 3.24 Å and 4 Ba (2 at 3.61 and 2 at 3.68 Å) [distorted cuboctahedron]"}, "lowest_mixture_of_other_formulas": [{"formula": "BaGa4", "space_group": "I4/mmm", "share_of_atoms": 0.5, "formation_energy_eV_per_atom": -0.509, "structure_is_from": "the Materials Project"}, {"formula": "BaZn13", "space_group": "Fm-3c", "share_of_atoms": 0.187, "formation_energy_eV_per_atom": -0.216, "structure_is_from": "the Materials Project"}, {"formula": "BaIn2", "space_group": "Imma", "share_of_atoms": 0.18, "formation_energy_eV_per_atom": -0.655, "structure_is_from": "the Materials Project"}, {"formula": "BaZnIn3", "space_group": "I4mm", "share_of_atoms": 0.133, "formation_energy_eV_per_atom": -0.479, "structure_is_from": "the Materials Project"}], "energy_above_that_mixture_meV_per_atom": 30}, "structure": {"cell": {"a": 4.571, "b": 4.584, "c": 11.363}, "sites": [["Ba", "2a", 0, 0, 0], ["Zn", "2a", 0, 0, 0.3857], ["In", "2b", 0, 0.5, 0.7528], ["Ga", "2a", 0, 0, 0.613], ["Ga", "2b", 0, 0.5, 0.2537]], "relaxed_in": "r²SCAN", "before_relaxation": {"source": "a calculated one from the Alexandria database", "space_group": "Imm2", "cell": {"a": 4.642, "b": 4.643, "c": 11.426}, "sites": [["Ba", "2a", 0, 0, 0], ["Zn", "2a", 0, 0, 0.3846], ["In", "2b", 0, 0.5, 0.7518], ["Ga", "2a", 0, 0, 0.6112], ["Ga", "2b", 0, 0.5, 0.2523]]}}, "notes_on_the_results": {"notes": ["The formation energy is relative to bcc Ba, hcp Zn, tetragonal In and α-Ga.", "No moments survive from a start with parallel spins."]}, "run_times": {"relaxation_and_ground_state": ["The learned potential PET-MAD, first guess at the structure, which DFT may not use (5 atoms): 9 s on 4 vCPUs (AMD EPYC).", "r²SCAN single point, 4 runs (5 atoms): from 9 s (256 k-points, light settings) to 18 s (864 k-points) on 4 vCPUs (AMD EPYC), summing to 51 s.", "r²SCAN relaxation (5 atoms, 320 k-points, 4 steps): 18 s on 4 vCPUs (AMD EPYC).", "r²SCAN relaxation (5 atoms, 864 k-points, 4 steps): 11 s on 16 vCPUs (AMD EPYC).", "r²SCAN single point with band energies (5 atoms, 432 k-points, bands at 258 k-points): 30 s on 4 vCPUs (AMD EPYC).", "Together these used 10 vCPU-minutes."]}}